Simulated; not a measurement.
{"material": "AlN with Mg on 16.7% of the cation sites and Si on 16.7% of the cation sites, as a (0001) film at -2% biaxial strain", "wanted": "its permittivity, stiffness and piezoelectric constants", "series": ["AlN with 8 Mg on cation sites and 8 X on cation sites, in a cell of 48 formula units, as a film at -2% strain: the element X changes", "AlN with n Mg on cation sites and n Si on cation sites, in a cell of 48 formula units, as a film at -2% strain: the number n changes", "AlN with 8 Mg on cation sites and 8 Si on cation sites, in a cell of 48 formula units, as a film: the strain changes", "AlN with 8 X on cation sites and 8 Si on cation sites, in a cell of 48 formula units, as a film at -2% strain: the element X changes"], "method": "Plane-wave PAW DFT in our DFT code, at 0 K, in a neutral periodic cell of 48 formula units, Al32Mg8Si8N48, with a smooth cutoff centred at 570 eV (510 in HSE06). Structures were searched with the learned potential PET-MAD, and relaxed on the forces of r²SCAN+rVV10. The cations are in one fixed quasi-random arrangement. The film is a bulk cell with no surfaces, whose plane is held at this strain from the same composition's stress-free wurtzite phase (positive is tensile). Its height is free. Values in r²SCAN, PBEsol and LDA are each relaxed again in that functional, on its own lattice. Gaps are between the last filled and the first empty level on four k-points that include Γ, after a search for lower electronic states, and HSE06's are on the r²SCAN+rVV10 structures. Optical permittivities and Born charges are by perturbation theory, on k-points that our DFT code refines. The ions' harmonic response, the stiffness and the Berry phases are by finite differences on the k-point (¼, ¼, ¼).", "definitions": "Permittivities are relative and at fixed strain, stiffnesses are at fixed field, and piezoelectric constants are the proper ones. All are those of one domain, with no part from moving walls, hopping defects or a change of phase. Axis 3 is c, from a cation to the anion that it bonds along c, and the tensors are averaged about it. d33f = e33/C33 and e31f = e31 − e33·C13/C33 are a clamped film's, kt² = e33²/(e33² + ε₀·ε33·C33), and the sound speed is the longitudinal one at open circuit. Stiffnesses are the slopes of the stress in the strained state, and C13 is that of σ3. The effective polar frequency is that at which one vibration with all the Born charges' strength would give the ions' part of the permittivity. The shifts are means along axis 3, for a field or a strain along it, and linearity is tested only there. Coordinations are Hoppe's effective ones.", "known_errors": ["Mean errors of r²SCAN+rVV10 against measurements at room temperature, with marks that were set beforehand: undoped wurtzites' stiffness, 5% on 15 values (mark 10%); undoped wurtzites' piezoelectric constants, 17% on 6 values (mark 20%); undoped wurtzites' static permittivity, 8% on 5 values (mark 15%); AlScN's stiffness, 5% on 14 values (mark 10%) and 8% on 6 changes with doping (mark 50%); AlScN's piezoelectric constants e, 10% on 11 values (mark 20%) and 22% on 2 changes with doping (mark 50%); AlScN's piezoelectric constants d, 13% on 7 values (mark 30%); d33 in wurtzite alloys other than AlScN, 57% on 4 values (mark 30%), which misses; their gain in d33, 37% on 6 changes with doping (mark 50%); AlN alloys' coupling, 36% on 7 values (mark 30%) and 65% on 2 changes with doping (mark 50%), which misses; AlN alloys' sound speed, 6% on 5 values (mark 7%) and 20% on 3 changes with doping (mark 50%); AlN alloys' static permittivity, 19% on 8 values (mark 20%); wurtzites' optical permittivity, 12% on 11 values (mark 10%) and 37% on 5 changes with doping (mark 50%), which misses.", "For AlN and its alloys alone, the sizes were off by these amounts: static permittivity −35 to +15% (9 values); constants e −13 to +24% (14 values); constants d −22 to +28% (9 values); coupling −4 to +94% (7 values); stiffness −16 to +14% (19 values); optical permittivity −6 to −3% (3 values).", "Most alloys' measured values are films' or resonators', and laboratories differ by up to about half, so that error may not all be the method's. Strained films, GaN's piezoelectric constants and hosts other than AlN, GaN and ZnO weren't checked against measurements.", "Against denser k-meshes, in three alloys, the semilocal permittivities, stiffnesses and e33 moved by 0.2% at most, and the shears' e by under 2%.", "In 8 polar cells VASP, along our DFT code's patterns of shifts, differed on average by 12.6% in the ions' part of ε33, 1.2% in e33 and 0.3% in C33.", "In 12 nitride alloys, the standard deviation between two or three quasi-random arrangements was 0 to 8% in e33, 1 to 12% in d33f and 0 to 5% in ε33."], "phases": {"wurtzite": {"static_permittivity_33": {"r²SCAN+rVV10": 9.07, "r²SCAN": 9.11, "PBEsol": 9.71, "LDA": 9.44}, "static_permittivity_11": {"r²SCAN+rVV10": 7.76, "r²SCAN": 7.77, "PBEsol": 8.3, "LDA": 8.1}, "optical_permittivity_33": {"r²SCAN+rVV10": 4.43, "r²SCAN": 4.41, "PBEsol": 4.83, "LDA": 4.74}, "optical_permittivity_11": {"r²SCAN+rVV10": 4.19, "r²SCAN": 4.17, "PBEsol": 4.55, "LDA": 4.47}, "e33_C_per_m2": {"r²SCAN+rVV10": 1.09, "r²SCAN": 1.04, "PBEsol": 1.15, "LDA": 1.22}, "e31_C_per_m2": {"r²SCAN+rVV10": -0.7, "r²SCAN": -0.68, "PBEsol": -0.73, "LDA": -0.76}, "e15_C_per_m2": {"r²SCAN+rVV10": -0.46, "r²SCAN": -0.44, "PBEsol": -0.49, "LDA": -0.51}, "d33f_pm_per_V": {"r²SCAN+rVV10": 2.71, "r²SCAN": 2.61, "PBEsol": 3.07, "LDA": 3.1}, "e31f_C_per_m2": {"r²SCAN+rVV10": -0.99, "r²SCAN": -0.96, "PBEsol": -1.06, "LDA": -1.11}, "thickness_coupling_kt2_percent": {"r²SCAN+rVV10": 3.6, "r²SCAN": 3.3, "PBEsol": 3.9, "LDA": 4.3}, "C33_GPa": {"r²SCAN+rVV10": 402, "r²SCAN": 400, "PBEsol": 373, "LDA": 392}, "C11_GPa": {"r²SCAN+rVV10": 413, "r²SCAN": 412, "PBEsol": 381, "LDA": 400}, "C12_GPa": {"r²SCAN+rVV10": 163, "r²SCAN": 160, "PBEsol": 156, "LDA": 165}, "C13_GPa": {"r²SCAN+rVV10": 108, "r²SCAN": 106, "PBEsol": 107, "LDA": 113}, "C44_GPa": {"r²SCAN+rVV10": 105, "r²SCAN": 106, "PBEsol": 94, "LDA": 98}, "sound_speed_along_c_km_per_s": {"r²SCAN+rVV10": 11.2, "r²SCAN": 11.17, "PBEsol": 10.86, "LDA": 11.02}, "gap_eV": {"r²SCAN+rVV10": 3.6, "r²SCAN": 3.61, "PBEsol": 2.93, "LDA": 3.16, "HSE06": 4.42}, "lattice_constants_A": {"r²SCAN+rVV10": [3.054, 5.041], "r²SCAN": [3.058, 5.047], "PBEsol": [3.063, 5.056], "LDA": [3.038, 5.015]}, "what_explains_them_in_r²SCAN+rVV10": {"c_over_a": 1.651, "mean_u": 0.3763, "least_and_most_buckling_of_a_column_A": [0.48, 0.73], "volume_per_cation_site_A3": 20.36, "density_g_per_cm3": 3.322, "by_element": {"Al": {"coordination": 3.9, "bond_A": 1.866, "bader_charge_e": 2.5, "born_charge_11_33_e": [2.54, 2.68], "shift_against_N_pm_per_MV_per_cm": 0.2, "shift_against_N_pm_per_percent_of_strain": 0.74}, "Mg": {"coordination": 3.9, "bond_A": 2.004, "bader_charge_e": 1.69, "born_charge_11_33_e": [1.82, 1.95], "shift_against_N_pm_per_MV_per_cm": 0.21, "shift_against_N_pm_per_percent_of_strain": 1.24}, "Si": {"coordination": 3.9, "bond_A": 1.756, "bader_charge_e": 3.16, "born_charge_11_33_e": [3.08, 3.18], "shift_against_N_pm_per_MV_per_cm": 0.17, "shift_against_N_pm_per_percent_of_strain": 0.51}, "N": {"coordination": 3.7, "bond_A": 1.853, "bader_charge_e": -2.48, "born_charge_11_33_e": [-2.51, -2.64]}}, "mean_stress_in_the_plane_GPa": -9.7, "effective_polar_frequency_11_33_per_cm": [687, 633], "ions'_part_of_the_permittivity_33": {"linear": 4.64, "between fields of ±1 MV/cm": 4.64}, "with_the_ions_clamped": {"e33_C_per_m2": -0.51, "C33_GPa": 508}, "ions'_part_of_e33_C_per_m2": {"linear": 1.6, "between strains of ±0.5%": 1.6}}}}, "changes": {"from": "AlN with Mg on 16.7% of the cation sites and Si on 16.7% of the cation sites, as a (0001) film at 0% biaxial strain", "the wurtzite phase's static permittivity along c": {"r²SCAN+rVV10": -0.3, "r²SCAN": -0.3, "PBEsol": -0.35, "LDA": -0.34, "methods_agree_on_the_sign": "yes"}, "the wurtzite phase's e33, in C/m²": {"r²SCAN+rVV10": -0.36, "r²SCAN": -0.35, "PBEsol": -0.36, "LDA": -0.37, "methods_agree_on_the_sign": "yes"}, "the wurtzite phase's d33 with its plane clamped, in pm/V": {"r²SCAN+rVV10": -1.45, "r²SCAN": -1.4, "PBEsol": -1.65, "LDA": -1.61, "methods_agree_on_the_sign": "yes"}, "the wurtzite phase's thickness coupling kt², in %": {"r²SCAN+rVV10": -3.2, "r²SCAN": -3.0, "PBEsol": -3.5, "LDA": -3.6, "methods_agree_on_the_sign": "yes"}, "the wurtzite phase's C33, in GPa": {"r²SCAN+rVV10": 54, "r²SCAN": 53, "PBEsol": 52, "LDA": 56, "methods_agree_on_the_sign": "yes"}}, "r²SCAN+rVV10_structure_of_the_wurtzite_phase": {"cell_A": [[9.162, 0.0, 0.0], [0.0, 10.579, 0.0], [0.0, 0.0, 10.082]], "fractional_positions": {"Al": "0.9978 0.9956 0.9984; 0.1692 0.2480 0.0021; 0.0024 0.1639 0.2496; 0.0010 0.9986 0.5013; 0.1694 0.2505 0.5029; 0.0017 0.1659 0.7489; 0.1662 0.4164 0.7444; 0.9949 0.6667 0.2501; 0.1675 0.9172 0.2493; 0.0023 0.5002 0.5050; 0.9994 0.6670 0.7477; 0.1647 0.9134 0.7481; 0.3313 0.1634 0.2475; 0.4974 0.4179 0.2510; 0.4974 0.2502 0.5013; 0.3317 0.5009 0.0053; 0.5008 0.7470 0.9953; 0.5033 0.9204 0.2534; 0.5037 0.7534 0.5004; 0.5025 0.9134 0.7507; 0.8368 0.2509 0.9973; 0.6657 0.1677 0.2505; 0.6651 0.0026 0.5011; 0.8350 0.2473 0.5009; 0.6638 0.1699 0.7472; 0.8350 0.4166 0.7472; 0.6679 0.4987 0.0001; 0.8289 0.9191 0.2552; 0.6661 0.4995 0.5016; 0.8324 0.7536 0.5033; 0.6684 0.6663 0.7490; 0.8337 0.9204 0.7503", "Mg": "0.1653 0.4131 0.2509; 0.3355 0.9974 0.9929; 0.3344 0.0001 0.5026; 0.3370 0.1655 0.7499; 0.5019 0.4176 0.7496; 0.3353 0.6727 0.7476; 0.6650 0.0037 0.9962; 0.8277 0.7534 0.9964", "Si": "0.0014 0.4993 0.9989; 0.1693 0.7446 0.9989; 0.1588 0.7504 0.4991; 0.4993 0.2552 0.0023; 0.3347 0.6641 0.2493; 0.3278 0.4971 0.5041; 0.8346 0.4174 0.2489; 0.6685 0.6660 0.2560", "N": "0.9977 0.9953 0.1887; 0.1643 0.2402 0.1841; 0.0017 0.1661 0.4364; 0.1713 0.4237 0.4486; 0.0021 0.0011 0.6859; 0.1566 0.2549 0.6864; 0.0031 0.1659 0.9390; 0.1586 0.4213 0.9453; 0.9813 0.5021 0.1774; 0.1739 0.7410 0.1838; 0.0052 0.6666 0.4377; 0.1555 0.8984 0.4334; 0.9989 0.5018 0.6898; 0.1539 0.7508 0.6690; 0.0174 0.6551 0.9440; 0.1542 0.8940 0.9400; 0.3342 0.9945 0.1987; 0.5021 0.2545 0.1826; 0.3329 0.1791 0.4306; 0.4896 0.4279 0.4385; 0.3315 0.9857 0.7010; 0.5102 0.2485 0.6774; 0.3445 0.1842 0.9516; 0.4984 0.4145 0.9587; 0.3407 0.5131 0.1922; 0.5019 0.7373 0.1991; 0.3216 0.6636 0.4318; 0.5115 0.9105 0.4342; 0.3243 0.4999 0.6719; 0.5143 0.7503 0.6783; 0.3242 0.6668 0.9524; 0.5039 0.9016 0.9327; 0.6681 0.0035 0.1977; 0.8334 0.2627 0.1898; 0.6676 0.1726 0.4348; 0.8374 0.4186 0.4245; 0.6686 0.0031 0.6878; 0.8357 0.2513 0.6882; 0.6594 0.1905 0.9394; 0.8451 0.4232 0.9412; 0.6754 0.5037 0.1983; 0.8212 0.7459 0.2037; 0.6680 0.6632 0.4290; 0.8340 0.9176 0.4419; 0.6816 0.5048 0.6811; 0.8357 0.7508 0.6895; 0.6559 0.6548 0.9347; 0.8415 0.9236 0.9290"}}, "run_times": ["one phase's search with PET-MAD, and its r²SCAN+rVV10 relaxations in our DFT code, 2 runs (96 atoms): 197 to 294 s each on 4 vCPUs (AMD EPYC).", "one phase's r²SCAN+rVV10 relaxations in our DFT code as a clamped film, with starts and steps from PET-MAD (96 atoms): 136 s on 8 vCPUs (AMD EPYC).", "r²SCAN+rVV10 relaxations and responses to fields and strains, for 1 phase, in our DFT code (96 atoms): 622 s on 16 vCPUs (AMD EPYC).", "the phases relaxed again in r²SCAN, in our DFT code, with steps from PET-MAD (96 atoms): 52 s on 8 vCPUs (AMD EPYC).", "r²SCAN relaxations and responses to fields and strains, for 1 phase, in our DFT code (96 atoms): 1,115 s on 16 vCPUs (Intel Xeon).", "the phases relaxed again in PBEsol, in our DFT code, with steps from PET-MAD (96 atoms): 91 s on 8 vCPUs (AMD EPYC).", "PBEsol relaxations and responses to fields and strains, for 1 phase, in our DFT code (96 atoms): 416 s on 16 vCPUs (Intel Xeon).", "the phases relaxed again in LDA, in our DFT code, with steps from PET-MAD (96 atoms): 69 s on 8 vCPUs (Intel Xeon).", "LDA relaxations and responses to fields and strains, for 1 phase, in our DFT code (96 atoms): 843 s on 16 vCPUs (Intel Xeon).", "HSE06 single points in our DFT code, with a search for lower electronic states (96 atoms): 11 s on one H100."]}